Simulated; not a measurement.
{"formula": "ZnBeS2", "space_group": "Pmc2_1", "property": "spontaneous polarisation and its reversal", "method": {"name": "r²SCAN, by the Berry phase along a path from a relaxed non-polar structure, at 0 K", "program": "The DFT code, with our own scripts for that structure, the path, the branch and the barrier", "known_error": "In our tests on 22 ferroelectric phases, the polarisation at 0 K was typically 28% from the one measured at finite temperature and usually too high, by half or more in all five with barriers under 5 meV per atom. At worst it was 6.6 times the measured one in SrBi₂Ta₂O₉ and 3.5 times in Sn₂P₂S₆, or 1.9 and 2.3 times other published values, which we took up only after seeing those misses. No measurement tests the barrier or the field."}, "notes": ["The polarisation is the change from the reference, a non-polar structure halfway to the reversed crystal, on the one branch that the Berry phase follows over 7 points of a path from there to the crystal, which are interpolated and not relaxed. It is the charge that this route carries, and one that moves other atoms, or turns whole molecules, can give another size or the opposite sign.", "The reference was relaxed with its symmetry held, and is given with its own axes, origin and order of sites.", "The shifts of the crystal's sites run from the reference to the crystal, and are measured from the mean of the S atoms.", "The reference is the top of the path. Another route could be easier.", "The ideal field comes from the path's steepest slope of the energy against the polarisation, with the whole crystal turning over at once. Real crystals switch at far lower fields, by moving the walls between domains, if they don't break down first.", "The remaining notes are on the crystal's structure and ground state.", "The gap in r²SCAN is typically 20 to 30% too narrow, by our tests."], "structure": {"cell": {"a": 3.6, "b": 6.298, "c": 5.957}, "sites": [["Zn", "2a", 0, 0.1715, 0], ["Be", "2b", 0.5, 0.34, 0.4966], ["S", "2a", 0, 0.1832, 0.3899], ["S", "2b", 0.5, 0.3545, 0.853]], "relaxed_in": "r²SCAN", "starting_structure": "a calculated one from the Alexandria database"}, "values": {"spontaneous_polarisation_μC_per_cm2": 71.1, "switching_barrier_upper_bound_meV_per_atom": 211, "polar_well_depth_upper_bound_meV_per_atom": 211, "ideal_switching_field_upper_bound_MV_per_cm": 41.8, "its_components_along_the_axes_μC_per_cm2": {"c": 71.1}, "quanta_between_branches_μC_per_cm2": {"c": 70.7}, "shifts_along_the_polarisation_Å": {"Zn": 0.77, "Be": 0.75, "S1": 0.11, "S2": -0.11}, "reference_band_gap_eV": 3.55, "reference_energy_above_the_crystal_meV_per_atom": 211, "reference_structure": {"space_group": "Pmma", "cell": {"a": 6.475, "b": 3.673, "c": 6.409}, "sites": [["Zn", "2e", 0.25, 0, 0.1633], ["Be", "2f", 0.25, 0.5, 0.6652], ["S", "2e", 0.25, 0, 0.8137], ["S", "2f", 0.25, 0.5, 0.3537]]}}, "ground_state": {"method": "r²SCAN", "program": "dft", "energy_above_hull_meV_per_atom": 26, "magnetic_order": "none"}, "notes_on_the_results": {"notes": ["The path has a gap at every point that was calculated."]}, "run_times": {"this_property": ["r²SCAN relaxation, 2 runs (8 atoms): 51 s (54 k-points, 7 steps) and 54 s (72 k-points, 11 steps) on 4 vCPUs (Intel Xeon).", "r²SCAN relaxation (8 atoms, 224 k-points, 7 steps): 28 s on 16 vCPUs (Intel Xeon).", "r²SCAN single point with band energies, 3 runs (8 atoms, 54 k-points): from 11 s (bands at 10 k-points) to 15 s (bands at 104 k-points) on 4 vCPUs (Intel Xeon), summing to 38 s.", "r²SCAN single point with Berry-phase polarisation, 7 runs (8 atoms, 140 k-points): 17 to 36 s each on 4 vCPUs (Intel Xeon), summing to 2.9 min.", "Together these used 28 vCPU-minutes."]}}